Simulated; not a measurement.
{"formula": "ZrZn2", "space_group": "Fd-3m", "property": "relaxed structure and ground state", "method": {"name": "r²SCANh", "program": "dft", "in_general": "The crystal is relaxed with density functional theory in a plane-wave PAW code, using r²SCANh, a hybrid of r²SCAN with a tenth of exact exchange, with spin. DFT starts from a learned potential's guess (PET-MAD or PET-OMat) where that lies near the starting structure, and from the starting structure too where the guess goes far. A few collinear magnetic orders are tried wherever a moment survives, and the relaxation keeps the starting symmetry unless such an order lowers it. All this is at 0 K, for perfectly ordered crystals, without zero-point energy, spin–orbit coupling, a Hubbard U or long-range dispersion forces. Here r²SCAN relaxes each crystal first and searches its magnetic orders. r²SCANh then relaxes it again on a coarser k-mesh, and its energy is corrected to the usual mesh by the change that r²SCAN shows between the two. That leaves an error of about 2 meV per atom in an insulator, and up to 20 in a metal. Where both functionals give a crystal no moments and a gap of over 0.15 eV, and r²SCAN shows that the coarser mesh displaces its structure, that is corrected in the same way.", "caveats": ["In a magnetic alloy or element, r²SCANh has several states of the d orbitals, and one of lower symmetry may lie below this one. In our tests in HSE06 one did in four of eight such metals, by 0.04 to 0.21 eV per atom."]}, "notes": ["In a magnetic alloy or element, r²SCANh has several states of the d orbitals, and one of lower symmetry may lie below this one. In our tests in HSE06 one did in four of eight such metals, by 0.04 to 0.21 eV per atom.", "r²SCANh began from r²SCAN's result, and ran on a coarser k-mesh. Its energy is corrected to the usual mesh by the change that r²SCAN shows between the two, which in a metal leaves it uncertain by 5 to 20 meV per atom."], "structure": {"origin_choice": 2, "cell": {"a": 7.36}, "sites": [["Zr", "8a", 0.125, 0.125, 0.125], ["Zn", "16d", 0.5, 0.5, 0.5]], "relaxed_in": "r²SCANh", "starting_structure": "a measured one from the Crystallography Open Database", "before_relaxation": {"space_group": "Fd-3m", "origin_choice": 2, "cell": {"a": 7.397}, "sites": [["Zr", "8a", 0.125, 0.125, 0.125], ["Zn", "16d", 0.5, 0.5, 0.5]]}}, "values": {"volume_Å3_per_atom": 16.61, "density_g_per_cm3": 7.4, "formation_energy_eV_per_atom": -0.384, "band_gap_eV": 0.0, "magnetic_order": "ferromagnetic", "net_spin_moment_μB_per_formula_unit": 1.07, "largest_atomic_spin_moment_μB": 0.69}, "measured": ["Measured at an unlisted temperature: a = 7.397 Å (Schreurs et al., Materials Research Bulletin 24, 1141, 1989; COD 1540924). The relaxed volume is 1.5% smaller."], "notes_on_the_results": {"notes": ["Relaxed ZrZn₂: space group Fd-3m, 6 atoms in the primitive cell, 16.61 Å³ per atom, 7.40 g/cm³", "Neighbours: Zr has 12 Zn at 3.05 Å and 4 Zr at 3.19 Å. Zn has 6 Zn at 2.60 Å and 6 Zr at 3.05 Å [icosahedron].", "Formation energy: −0.384 eV per atom, from ω-Zr (space group P6/mmm; r²SCANh puts this form 13 meV per atom lower than hcp Zr) and hcp Zn (space group P6_3/mmc).", "Magnetism: ferromagnetic, with a net moment of 1.07 μB per formula unit (μ₀M = 0.250 T). The moments within atomic spheres, whose radii are about 0.4 of each atom's shortest bond and so grow with it, are Zr 0.69 μB. This order is the lowest that a search in r²SCAN found from seven collinear starts. In r²SCAN itself, the best order with opposed spins lies 51 meV per Zr above parallel spins.", "r²SCAN had relaxed the crystal to 16.57 Å³ per atom.", "Band gap (r²SCANh): none, so it is a metal."]}, "run_times": {"this_calculation": ["r²SCAN single point, 10 runs: from 4 s (6 atoms, 7×7×7 k-mesh, light settings) to 11 s (12 atoms, 256 k-points, spin-polarised, light settings) on 4 vCPUs (AMD EPYC), summing to 63 s.", "r²SCAN single point, 3 runs (spin-polarised): from 7 s (12 atoms, 216 k-points, light settings) to 14 s (24 atoms, 108 k-points, light settings) on 16 vCPUs, summing to 30 s.", "r²SCAN relaxation (6 atoms, 7×7×7 k-mesh, spin-polarised, 4 steps): 7 s on 4 vCPUs (AMD EPYC).", "r²SCAN relaxation (12 atoms, 196 k-points, spin-polarised, 5 steps): 9 s on 16 vCPUs (Intel Xeon).", "r²SCAN single point (6 atoms, 7×7×7 k-mesh, spin-polarised, light settings): 13 s on 4 vCPUs (AMD EPYC).", "r²SCANh single point, 2 runs (spin-polarised): 31 s (6 atoms, 128 k-points) and 2.0 min (12 atoms, 64 k-points) on 16 vCPUs (AMD EPYC).", "r²SCANh relaxation (6 atoms, 128 k-points, spin-polarised, 3 steps): 49 s on 16 vCPUs (AMD EPYC).", "Together these used 69 vCPU-minutes."]}}